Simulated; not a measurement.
{"formula": "Zr2Zn7", "space_group": "R-3m", "property": "relaxed structure and formation energy", "method": {"name": "r²SCAN", "program": "dft", "known_error": "On alloys and other crystals with few anions or none in our tests, it missed measured formation enthalpies by 0.05 eV per atom and volumes by 1.5% on average. Its competing phases and elements may have used any of our builds. Put on one zero, their energies agreed within 0.13 meV per atom in nine of ten, but about one magnetic run in fifty ended in another state."}, "notes": ["A learned potential took the relaxation's first steps, and DFT finished it. No distortion of lower symmetry was looked for, except any that an order of spins or orbitals brings, so the crystal may be unstable against one.", "The hull is built from a list of measured and predicted phases of these elements, in the same method. Most of those were relaxed by a learned potential and then loosely by DFT, which in a few left the potential's cell as it was.", "In our tests the cohesive energies of 22 transition metals missed by 0.4 eV per atom on average, and a compound carries its elements' errors in proportion.", "The states at the Fermi level are averaged over about 0.1 eV.", "A label such as Zr1 counts that element's sites, in the structure's order.", "The formation energy is relative to ω-Zr (lower in r²SCAN than its usual form) and hcp Zn.", "Our list of phases has no other structure of this formula, so none was compared.", "r²SCAN can give a metal moments that are too large, or that the real one lacks, and can choose the wrong order."], "caution": "Some of these results are doubtful; see the notes after them.", "values": {"formation_energy_eV_per_atom": -0.266, "energy_above_hull_meV_per_atom": 35, "cohesive_energy_eV_per_atom": 2.67, "band_gap_eV": 0.0, "states_at_fermi_level_per_eV_per_atom": 0.49, "unenhanced_sommerfeld_coefficient_mJ_per_K2_per_mol_of_atoms": 1.14, "density_g_per_cm3": 7.51, "volume_Å3_per_atom": 15.73, "magnetic_order": "antiferromagnetic", "kind_of_order_is_decided_in_this_method": false, "net_moment_μB_per_formula_unit": 0.0, "dimensions_of_bonding": 3, "is_polar": false, "nearest_neighbours_Å": {"Zn–Zn": 2.51, "Zr–Zn": 2.96}, "neighbours": {"Zr1": "12 Zn (6 at 2.96, 3 at 3.02 and 3 at 3.05 Å) and 4 Zr (3 at 3.22 and 1 at 3.60 Å)", "Zr2": "18 Zn (6 at 2.99, 6 at 3.22 and 6 at 3.37 Å) and 2 Zr at 3.60 and 3.82 Å", "Zn1": "6 Zn at 2.54 Å and 6 Zr at 3.05 Å [icosahedron]", "Zn2 and Zn3": "9 Zn (6 at 2.51 to 2.54 and 3 at 2.99 Å) and 3 Zr at 2.99 Å", "Zn4": "8 Zn (2 at 2.51, 2 at 2.54 and 4 at 2.59 Å) and 4 Zr at 3.22 Å [icosahedron]", "Zn5": "7 Zn (2 at 2.53, 3 at 2.54 and 2 at 2.63 Å) and 5 Zr (2 at 2.96, 1 at 3.02 and 2 at 3.37 Å) [icosahedron]"}, "lowest_mixture_of_other_formulas": [{"formula": "ZrZn4", "space_group": "Fm-3m", "share_of_atoms": 0.556, "formation_energy_eV_per_atom": -0.284, "structure_is_by_analogy": true}, {"formula": "ZrZn3", "space_group": "P6_3/mmc", "share_of_atoms": 0.444, "formation_energy_eV_per_atom": -0.322, "structure_is_from": "the Materials Project"}], "energy_above_that_mixture_meV_per_atom": 35}, "structure": {"cell": {"a": 5.171, "c": 36.687}, "sites": [["Zr", "6c", 0, 0, 0.3498], ["Zr", "6c", 0, 0, 0.4479], ["Zn", "3a", 0, 0, 0], ["Zn", "6c", 0, 0, 0.1106], ["Zn", "6c", 0, 0, 0.2216], ["Zn", "9d", 0.5, 0, 0.5], ["Zn", "18h", 0.1637, 0.8363, 0.7222]], "relaxed_in": "r²SCAN", "before_relaxation": {"source": "a calculated one from the Alexandria database", "space_group": "R-3m", "cell": {"a": 5.246, "c": 36.889}, "sites": [["Zr", "6c", 0, 0, 0.35], ["Zr", "6c", 0, 0, 0.4491], ["Zn", "3a", 0, 0, 0], ["Zn", "6c", 0, 0, 0.1101], ["Zn", "6c", 0, 0, 0.222], ["Zn", "9d", 0.5, 0, 0.5], ["Zn", "18h", 0.1631, 0.8369, 0.7215]]}}, "notes_on_the_results": {"notes": ["The relaxed crystal is itself among the listed phases, one from Alexandria.", "The magnetic order is undecided, since the lowest states are too close to rank with confidence."]}, "run_times": {"relaxation_and_ground_state": ["The learned potential PET-MAD, first guess at the structure, which DFT may not use (18 atoms): 15 s on 4 vCPUs (AMD EPYC).", "r²SCAN single point, 2 runs (18 atoms): 12 s (121 k-points, light settings) and 21 s (49 k-points, spin-polarised) on 4 vCPUs (AMD EPYC).", "r²SCAN single point, 13 runs (spin-polarised): from 7 s (18 atoms, 128 k-points, light settings) to 97 s (36 atoms, 196 k-points) on 16 vCPUs (AMD EPYC), summing to 8.9 min.", "r²SCAN relaxation, 5 runs (spin-polarised): from 30 s (18 atoms, 147 k-points, 5 steps) to 63 s (36 atoms, 80 k-points, 5 steps) on 16 vCPUs (AMD EPYC), summing to 4.2 min.", "r²SCAN single point, 3 runs (spin-polarised, light settings): from 48 s (36 atoms, 64 k-points) to 32 min (72 atoms, 64 k-points) on 16 vCPUs (AMD EPYC), summing to 34 min.", "r²SCAN single point with band energies (36 atoms, 196 k-points, bands at 55 k-points, spin-polarised): 73 s on 16 vCPUs (AMD EPYC).", "Together these used 13 vCPU-hours."]}}